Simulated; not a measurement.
{"formula": "SrV2O(PO4)2", "space_group": "Pnma", "property": "lattice thermal conductivity", "of": {"temperature_K": 600}, "method": {"name": "the phonons' Boltzmann equation with three-phonon, four-phonon and isotope scattering but none by spins, and wave-like tunnelling between branches, on forces from r²SCAN+U", "program": "The DFT code, phono3py 4.13 and FourPhonon 1.3, with our own scripts for the force constants", "known_error": "In our tests near 300 K, some in PBEsol, crystals that were too anharmonic for this method or had imaginary modes came out at 0.3 to 4 times the measured value."}, "notes": ["The forces are those of the ferromagnetic state that was calculated, at 0 K. Heat that the spins carry is left out, and so is their scattering of phonons. That scattering would lower the lattice's part, above all where the spins are disordered. In our test at 300 K, MnF₂, MnO and MnTe, and NiO and Fe₂O₃ with a U, came out at 0.7 to 1.4 times their measured conductivities, but Cr₂O₃ at 3.4 times.", "An element's sites are numbered in the order in which the structure lists them.", "Wavevectors q are in the reciprocal axes of the conventional cell.", "The remaining notes are on the crystal's structure and ground state.", "In our tests on oxides, the gap in r²SCAN with a U missed measured ones by 0.5 eV on average, and was about as often too wide as too narrow.", "r²SCAN+U can choose the wrong magnetic order, or give one to a crystal that really has none."], "caution": "Some of these results are doubtful; see the notes after them.", "structure": {"cell": {"a": 14.227, "b": 6.569, "c": 7.538}, "sites": [["Sr", "4c", 0.2189, 0.25, 0.1227], ["V", "4a", 0, 0, 0], ["V", "4c", 0.1169, 0.25, 0.6551], ["P", "4c", 0.3099, 0.25, 0.6111], ["P", "4c", 0.4386, 0.25, 0.1461], ["O", "4c", 0.0126, 0.25, 0.4975], ["O", "4c", 0.0551, 0.25, 0.8759], ["O", "4c", 0.2339, 0.25, 0.4656], ["O", "4c", 0.2508, 0.25, 0.7822], ["O", "4c", 0.4902, 0.25, 0.3283], ["O", "8d", 0.1262, 0.5638, 0.6393], ["O", "8d", 0.1264, 0.5611, 0.1014]], "relaxed_in": "r²SCAN+U (U = 1 eV on V)", "starting_structure": "a measured one from the Crystallography Open Database"}, "values": {"conductivity_W_per_m_K": null}, "ground_state": {"method": "r²SCAN+U", "program": "dft", "energy_above_hull_meV_per_atom": 0, "magnetic_order": "ferromagnetic", "kind_of_order_is_decided_in_this_method": false}, "notes_on_the_results": {"notes": ["The conductivity isn't settled, since at 600 K the calculated widths of its phonons are on average 9.0% of their frequencies, and we trust this perturbation theory only up to 8%. Without four-phonon scattering, whose calculated rates are unsure once they are so high, the mean width would be 4.8%. The fitted force constants give no imaginary phonon.", "The solution itself came to 1.20 W/(m K), as a mean over directions. That and the figures below may be far off, and count as no values. In our tests, crystals that were too anharmonic mostly came out at 0.4 to 0.9 times their measured conductivities, but CuI at 4 times. The force constants were fitted to the forces in 36 randomly displaced supercells, with Born charges found by perturbation theory with PBEsol+U, on the crystal as relaxed in that, with a U of 2.4 eV on V.", "By direction, the solution came to 1.27 W/(m K) along a, 1.30 along b and 1.03 along c.", "The heat capacity is 2.88 MJ/(m³ K). In displacements as large as classical thermal motion's, the cubic forces are 19% of the harmonic ones. The strongest bonds set that figure, which says little of a loosely held atom. Over all the modes, most of which carry little heat, the phonons' widths are on average 9.0% of their frequencies, and would be 4.8% without four-phonon scattering. Four-phonon collisions make 31% of the scattering of those that carry the heat.", "Half of the heat is carried by phonons below 91 cm⁻¹, and nine tenths below 410, in a spectrum that reaches 1227 and whose widest gap runs from 674 to 966. Half is carried by free paths of over 0.84 nm, in modes that hold 3.2% of the heat capacity. Half is carried by phonons that are faster than 1.9 km/s, and half by those that live longer than 0.43 ps. These medians follow whichever modes still carry the heat, so more scattering can raise them.", "By frequency, in steps of 100 cm⁻¹ from zero, the shares of the heat are 52, 17, 11, 9, 2, 2 and 2%, with 4% above 700. By branch, counted from the lowest at each wavevector, the first 6 carry 5, 18, 10, 5, 4 and 3%, and the other 162 together 56%.", "These are the 8 modes with the largest shares of the heat on this mesh of 75 wavevectors, each with its number of equivalent wavevectors, its frequency, speed and lifetime, and their joint share: branch 2 at q = (0, 0, 1/5), ×2, 25 cm⁻¹, 2.8 km/s, 15 ps, 8.5%; branch 3 at q = (1/3, 0, 0), ×2, 31 cm⁻¹, 3.7 km/s, 5.3 ps, 4.8%; branch 3 at q = (0, 1/5, 1/5), ×4, 49 cm⁻¹, 3.6 km/s, 1.1 ps, 2.0%; branch 2 at q = (0, 0, 2/5), ×2, 49 cm⁻¹, 2.6 km/s, 4.8 ps, 1.7%; branch 4 at q = (1/3, 1/5, 0), ×4, 48 cm⁻¹, 2.1 km/s, 2.7 ps, 1.6%; branch 8 at q = (0, 1/5, 0), ×2, 79 cm⁻¹, 5.5 km/s, 0.55 ps, 1.5%; branch 1 at q = (0, 1/5, 0), ×2, 28 cm⁻¹, 2.5 km/s, 2.6 ps, 1.5%; branch 2 at q = (0, 1/5, 1/5), ×4, 48 cm⁻¹, 2.6 km/s, 1.6 ps, 1.5%. The modes nearest Γ also stand for the longer waves that the mesh misses, so their shares, and those of the lowest frequencies, depend on the mesh. The four-phonon rates are sampled at random, so the lifetime and share of a mode that is scattered mostly that way can be far off.", "It would be 26% higher without four-phonon scattering, 1% higher with one isotope of each element, and the same by relaxation times, which treat every collision as resisting the flow. Tunnelling between modes gives 68% of it, or 0.81 W/(m K), which is left out of the shares of the heat above. Our own correction for the longest sound waves, which phono3py's mesh samples poorly, gives 4% of the conductivity. In grains of 100 nm, whose walls scatter every phonon, it is 1.18 W/(m K), or 98% as much. That includes 0.81 W/(m K) of tunnelling, which was calculated again with the walls' scattering added to the modes' widths. Of the heat in those grains, tunnelling aside, half is carried below 102 cm⁻¹ and nine tenths below 418, and the lowest three branches carry 30%. With tunnelling, the conductivity within such a grain is 1.26 W/(m K) along a, 1.30 along b and 0.98 along c. Tunnelling isn't calculated again for the mean values without four-phonon scattering and with one isotope of each element, but is held at 0.81 W/(m K).", "By the fitted force constants, the lowest optical mode at Γ is 40 cm⁻¹, moving the atoms mostly along c, with 42% of its kinetic energy on O (16% on O7), 24% on Sr, 17% on V (14% on V1) and 17% on P (11% on P1); and the lowest mode of the waves that double the cell, at q = (1/2, 0, 0), is 19 cm⁻¹, moving the atoms mostly along c, with 43% of its kinetic energy on O (15% on O7), 22% on Sr, 19% on V (13% on V1) and 16% on P (10% on P1). Under 40 cm⁻¹ the fit can be off by tens of cm⁻¹, and can hide a weak instability. A mode can be low because its atoms are heavy, so these shares needn't show which atom is held most loosely.", "At 600 K its phonons are strongly damped. Heat then also shifts their frequencies, which is left out, and can change the value by a third or more.", "A separate calculation of its harmonic spectrum, by frozen waves, found no imaginary mode at its own wavevectors.", "The remaining notes are on the crystal's structure and ground state.", "The magnetic order is undecided, since the lowest states are too close to rank with confidence."]}, "run_times": {"this_property": ["Drawing of randomly displaced supercells: 6 s on 4 vCPUs (AMD EPYC).", "r²SCAN+U single point, 40 runs (spin-polarised): from 1.7 min (168 atoms, 4 k-points) to 19 min (280 atoms, 6 k-points) on 16 vCPUs, summing to 4.0 h.", "PBEsol+U single point, 4 runs (56 atoms, spin-polarised): from 20 s (18 k-points) to 53 s (64 k-points) on 16 vCPUs (AMD EPYC), summing to 2.4 min.", "PBEsol+U search for the lowest filling of the orbitals (56 atoms, 4 k-points, spin-polarised, light settings): 5.7 min on 4 vCPUs (AMD EPYC).", "PBEsol+U relaxation (56 atoms, 24 k-points, spin-polarised, 6 steps): 53 s on 16 vCPUs (AMD EPYC).", "PBEsol+U single point with band energies, 2 runs (56 atoms, 60 k-points, spin-polarised): 50 s (bands at 12 k-points) and 87 s (bands at 72 k-points) on 16 vCPUs (AMD EPYC).", "PBEsol+U DFPT permittivity and Born charges with their ground state (56 atoms, 32 k-points, further k-points of its own for the field's response, spin-polarised): 14 min on 16 vCPUs (AMD EPYC).", "phono3py and FourPhonon, phonon Boltzmann transport with three-phonon scattering and randomly sampled four-phonon processes, after a fit of force constants to given forces (56 atoms, 75 three-phonon q-points): 13 min on 16 vCPUs (AMD EPYC).", "Together these used 73 vCPU-hours."]}}